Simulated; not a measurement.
{"formula": "Y2O3", "space_group": "Ia-3", "property": "point defect", "of": {"defect": "Ca on Y's site", "site": ["Y", "8a", 0, 0, 0]}, "method": {"name": "HSE06 supercell at one k-point, with the atoms relaxed from where r²SCAN left them after a search in PBEsol, and corrected for its size, with r²SCAN's changes of energy in a larger supercell of 160 atoms", "program": "VASP 6.6.1, with our DFT code for the band gap and the permittivities, and pydefect 0.10.1 for the correction", "known_error": "Only two deep acceptors' levels were checked, which were 0.06 and 0.13 eV deeper than measured; it binds localised holes less deeply than our study in r²SCAN, by up to 2 eV in the widest gaps; those tests had no larger supercell and no relaxation in the hybrid."}, "notes": ["This Ca has no valence electron left to give once the defect's charge is −1, so at +1 the further holes are on the host's atoms, some of which may have formed a new bond. Only the nearest neighbours are listed, so longer bonds may be left out. An element's sites are numbered in the order in which the structure lists them.", "The remaining notes are on the crystal's structure and ground state.", "The gap in r²SCAN is typically 20 to 30% too narrow, by our tests."], "caution": "Some of these results are doubtful; see the notes after them.", "structure": {"cell": {"a": 10.61}, "sites": [["Y", "8a", 0, 0, 0], ["Y", "24d", 0.2826, 0, 0.25], ["O", "48e", 0.0983, 0.1408, 0.6299]], "relaxed_in": "r²SCAN", "starting_structure": "a measured one from the Crystallography Open Database"}, "values": {"host_band_gap_eV": 5.65, "stable_charges": [1, 0, -1], "further_charges_may_be_stable": true, "transition_levels": [{"charges": "+1/0", "above_valence_band_eV": 0.49, "below_conduction_band_eV": 5.17}, {"charges": "0/-1", "above_valence_band_eV": 0.63, "below_conduction_band_eV": 5.03}], "capture_of_a_carrier": {"charge_before": 0, "captures": "electron", "zero_phonon_line_eV": 5.03, "relaxation_energy_eV": 1.25, "mean_phonon_energy_meV": 47, "huang_rhys_factor": 26.3, "classical_barrier_to_nonradiative_capture_eV": 2.87, "emission_peak_if_radiative_eV": 3.78, "emission_width_at_300_K_eV": 0.67}}, "ground_state": {"method": "r²SCAN", "program": "our DFT code", "energy_above_hull_meV_per_atom": 0, "magnetic_order": "none"}, "notes_on_the_results": {"notes": ["Charges from +3 to −1 were calculated, in a supercell of 80 atoms whose images lie 10.6 Å apart. There, at one mean-value k-point, away from Γ, VASP relaxed 44 defect structures with PBEsol, and then, with r²SCAN, the best at each charge that the defect held. A relaxation stops, often at its first step in the second functional, once it is predicted to gain under 4 meV more in the first or 8 meV in the second, and that gain is counted. One that runs out of steps may have up to 50 meV left. The size correction (after Kumagai and Oba) uses a static permittivity of 12.8. Each of two sites of Y had its own search through the charges. The numbers here are for the site Y1, on which the defect costs least in r²SCAN, to within 0.05 eV, at a charge of 0.", "VASP then relaxed the perfect cell and four of the defect's structures in HSE06, on the same lattice. The perfect cell's atoms moved by up to 0.01 Å, which gained 0.01 eV, and the defect's structures were given the same moves beforehand. The valence-band top is the perfect cell's highest level, moved by r²SCAN's step from its k-point to the true top, and the gap of 5.7 eV is HSE06's by our DFT code.", "With r²SCAN, VASP also relaxed the states that are stable or nearly so in a larger supercell, of 160 atoms whose images lie 15.0 Å apart, and corrected them likewise. That changed their energies by +0.02 eV at +1, 0.00 eV at 0 and 0.00 eV at −1. HSE06 wasn't run in that cell, and its energies at those charges are given the same changes.", "As the Fermi level rises through the gap, the defect's charge goes from +1 to 0, then −1. (+1/0) lies 0.49 eV above the valence-band top and 5.17 eV below the conduction-band bottom. (0/−1) lies 0.63 eV above the valence-band top and 5.03 eV below the conduction-band bottom.", "Counting from the valence-band top, the study from r²SCAN's energies, in the same gap, has (0/−1) at 1.00 eV. That study's energy at a charge of 0 isn't plain r²SCAN's, whose self-interaction tends to spread a carrier. The trapped hole's energy is taken from its orbital, as calculated in the same structure without that carrier.", "At a charge of −1, it has 6 O at 2.38 Å, where Y had 6 O at 2.29 Å. At a charge of 0, with one unpaired electron and 70% of the atoms' spin on one O, it has 6 O at 2.30 to 2.52 Å, where Y had 6 O at 2.29 Å. At a charge of +1, it has 6 O at 2.23 to 2.41 Å, where Y had 6 O at 2.29 Å, and lies 0.3 Å off the site, and one O atom has moved 0.8 Å off its site.", "At a charge of +2 the run of a structure that isn't among the stable ones in r²SCAN didn't finish soundly, and is left out.", "The defect's own relaxation in HSE06 gained 0.04 eV at +1, 0.01 eV at 0 and 0.00 eV at −1. With self-interaction taken out, the study in r²SCAN traps a hole 1.00 eV from the valence-band top, at a charge of 0. Methods can differ by half an eV or more on such a carrier, even on one structure.", "At a charge of 0 the defect can capture an electron from the conduction-band bottom, which frees 5.03 eV. The atoms then move, by 2.6 amu^½ Å in mass-weighted distance, and give 1.25 eV to phonons, so the emission peaks at 3.78 eV. Of that relaxation, 0.32 eV is the correction for the cell's size, mostly for the ions' polarisation beyond it. The motion and its forces are only those within the cell. By the forces that set off that motion, the phonons' mean energy is 47 meV, and so the Huang–Rhys factor is 26. That makes the band 0.57 eV wide at half its height in the cold, and 0.67 eV at 300 K. The two states' parabolas cross 2.9 eV up, which is the classical barrier to capture without light. Any error in HSE06's gap passes into these energies. Stiff modes rule the phonons' mean energy, so the Huang–Rhys factor is a lower bound. In our one test, HSE06 put the emission of C in GaN 0.6 eV too low.", "The levels on the other site are only for information, and are from r²SCAN's energies in the first supercell, counted from HSE06's valence-band top. On Y2 it costs 0.07 eV more in mid-gap, and has (+1/0) unsettled at 0.53 eV; (0/−1) at 1.05 eV.", "No starting structure put a second hole into the first one's distortion, so a state with two may lie lower than any here, which would deepen its level or add one.", "The charge 0 is stable by only 0.07 eV, which is within this method's error, so it may not be stable at all. In the study in r²SCAN, the last hole at a charge of +1 is bound hardly more deeply, if at all, than one that traps itself in the perfect crystal, which gains 0.51 eV with its self-interaction avoided. So it may belong or pass to the host, and that charge may not be stable. HSE06 often makes so wide a gap too narrow, by a few tenths of an eV or, in the widest, by over 2 eV, so levels may lie further from one edge or both than is given, and one just inside the true gap may be missed.", "The remaining notes are on the crystal's structure and ground state.", "Only estimates put some other structures of this formula higher, so one may still be lower. They rest partly on a stored DFT result in ABINIT's r²SCAN, shifted by a fit to the scale of our DFT code's r²SCAN, and partly on structures that a learned potential relaxed, and DFT didn't."]}, "run_times": {"this_property": ["Our DFT code, r²SCAN single point (40 atoms, 3×3×3 k-mesh): 11 s on 4 vCPUs (Intel Xeon 6975P-C).", "Our DFT code, HSE06 single point with band energies (40 atoms, 2×2×2 k-mesh, bands at 2 k-points): 1.7 min on 16 vCPUs (AMD EPYC).", "Our DFT code, r²SCAN single point with band energies (40 atoms, 32 k-points, bands at 4 k-points): 79 s on 4 vCPUs (AMD EPYC 7R43).", "Our DFT code, r²SCAN DFPT Γ-point phonons, permittivity and Born charges with their ground state (40 atoms, 3×3×3 k-mesh, further k-points of its own for the field's response): 6 s on one H100 GPU.", "pydefect, finite-size charge corrections, 63 runs: 2 to 5 s each on 4 vCPUs, summing to 2.6 min.", "Its runs, timed or not, include those on the perfect crystal, and the semilocal search for the defect's structures."]}}